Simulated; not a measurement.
{"formula": "HfZrSi2", "space_group": "Pmc2_1", "property": "orbital make-up of the electronic states", "method": {"name": "r²SCAN, with Löwdin's projections of the states", "program": "our DFT code", "known_error": "In our tests on 61 crystals, our DFT code and VASP agreed within 0.05 eV on a centre and 1 point on a share nine times in ten, but another choice of orbitals often changes a share by 10 to 60% of itself, and typically moves a centre by 0.1 eV, or by 0.3 for an early metal's d and 0.7 for a metal's p."}, "notes": ["Our DFT code projects the states on free atoms' orbitals, made orthogonal by Löwdin's method, and our own script averages over energy, so counts and shares are approximate.", "A shell's centre is the mean energy of the middle 80% of its filled states, over all its element's atoms, and its marks are the means around their 10% and 90% points. Its count includes its share of the bonds, so a formally empty shell has one too.", "Energies are from the Fermi level, and states are counted down to −17 eV. A shell may have gaps between its marks, so its centre is a mean and needn't be a level. Weight in a distant band can pull a mark far out, and the centre too.", "Densities of states are of both spins, and are converged to about 5%, except beside narrow peaks and in dips. Those at the Fermi level are averaged over about 0.1 eV, so beside a steep edge they take in its tail.", "The rest of the states lies in shells that aren't named, such as most elements' outer s, or in no orbital, as between the atoms. Most metals' empty p shells aren't projected on, so their neighbours' counts and shares take in part of that weight.", "These states are calculated without spin–orbit coupling, which would split Hf 5d."], "structure": {"cell": {"a": 3.779, "b": 5.273, "c": 6.94}, "sites": [["Hf", "2a", 0, 0.1247, 0], ["Zr", "2b", 0.5, 0.3753, 0.3507], ["Si", "2a", 0, 0.3873, 0.6325], ["Si", "2b", 0.5, 0.111, 0.7185]], "relaxed_in": "r²SCAN", "starting_structure": "a calculated one from the Alexandria database"}, "values": {"filled_shells": {"Hf 5d": {"electrons_per_atom": 3.3, "centre_eV": -2.62, "lower_mark_eV": -7.1, "upper_mark_eV": -0.7}, "Zr 4d": {"electrons_per_atom": 3.3, "centre_eV": -2.5, "lower_mark_eV": -6.7, "upper_mark_eV": -0.6}, "Si 3p": {"electrons_per_atom": 2.9, "centre_eV": -3.95, "lower_mark_eV": -7.7, "upper_mark_eV": -1.8}}, "states_at_the_fermi_level_per_eV_per_atom": 0.21, "mean_states_per_eV_per_atom_in_ranges_from_the_fermi_level": {"−1.5 to 0 eV": 0.42, "−0.3 to 0 eV": 0.22, "0 to 0.3 eV": 0.23, "0 to 1.5 eV": 0.42}, "shares_at_the_fermi_level_percent": {"Zr 4d": 40, "Hf 5d": 38, "Si 3p": 15, "the rest": 8}, "states_at_the_fermi_level_per_eV_per_atom_of_its_element": {"Hf 5d": 0.31, "Zr 4d": 0.33, "Si 3p": 0.06}}, "ground_state": {"method": "r²SCAN", "program": "our DFT code", "energy_above_hull_meV_per_atom": 2, "magnetic_order": "none"}, "notes_on_the_results": {"notes": ["Within 1.5 eV of the Fermi level the density of states, per eV and atom and averaged over about 0.1 eV, is highest (0.60) at the lower end of that range. Within 1.5 eV of the Fermi level it is lowest (0.19) at −0.05 eV."]}, "run_times": {"this_property": ["Our DFT code, r²SCAN single point with density of states (8 atoms, 315 k-points, 2,210-point k-mesh for the density of states): 31 s on 16 vCPUs (AMD EPYC)."]}}